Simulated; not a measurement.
{"formula": "GdClF2", "space_group": "Cmcm", "property": "band gap", "method": {"name": "HSE06, without phonons or spin–orbit coupling", "program": "dft", "known_error": "In our tests on 19 halides to which it gave over 6 eV, HSE06 was 2 eV narrower than the measured gap on average."}, "notes": ["The least direct gap is taken within one spin.", "HSE06's band edges were sought on its k-mesh, at points where the ground state's bands lie at or near their edges, and where its own levels pointed to a narrower gap. So a place that symmetry doesn't fix is usually taken from those bands, and is only rough.", "HSE06 with spin–orbit coupling isn't set up here for magnets.", "Coordinates of k are in the reciprocal axes of the conventional cell.", "The remaining notes are on the crystal's structure and ground state.", "r²SCAN can choose the wrong magnetic order, or give one to a crystal that really has none."], "caution": "The crystal's structure or ground state is in some doubt; see the notes after the results.", "values": {"band_gap_eV": 6.43, "gap_type": "indirect", "valence_top_at": "near k = (0.33, 0, 0)", "conduction_bottom_at": "zone-boundary point k = (0, 1, 0)", "least_direct_gap_eV": 6.55, "least_direct_gap_at": "zone-boundary point k = (0, 1, 0)", "band_gap_with_spin_orbit_eV": null}, "structure": {"cell": {"a": 3.798, "b": 9.931, "c": 6.955}, "sites": [["Gd", "4c", 0, 0.238, 0.25], ["Cl", "4c", 0, 0.9535, 0.25], ["F", "8f", 0, 0.3199, 0.5668]], "relaxed_in": "r²SCAN", "starting_structure": "a calculated one, made by putting other elements into a structure from the Materials Project or the Crystallography Open Database and relaxing it with the learned potential PET-OMat"}, "ground_state": {"method": "r²SCAN", "program": "dft", "energy_above_hull_meV_per_atom": 0, "band_gap_eV": 4.05, "magnetic_order": "ferromagnetic", "kind_of_order_is_decided_in_this_method": false}, "notes_on_the_results": {"notes": ["Both edges belong to the majority spin.", "The remaining notes are on the crystal's structure and ground state.", "The magnetic order is undecided, since the lowest states are too close to rank with confidence.", "The gap depends on the order: in r²SCAN and on the same k-points, another state, with opposed spins and no net moment, has a gap that is 0.06 eV wider."]}, "run_times": {"this_property": ["HSE06 single point with band energies (8 atoms, 48 k-points, bands at 2 k-points, spin-polarised): 12 s on 16 vCPUs (AMD EPYC 9R45)."]}}